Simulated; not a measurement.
{"formula": "Pb3Zr2TiO9", "space_group": "Cm", "property": "Seebeck coefficient against doping and temperature", "of": {"carriers": "electrons"}, "method": {"name": "Boltzmann equation at a constant relaxation time, on HSE06's bands with spin–orbit coupling, as our own script fitted them to its levels and r²SCAN's", "program": "The DFT code and BoltzTraP2 26.3.1", "known_error": "In our only tests with gaps over 1 eV in r²SCAN, on three oxides and TiCoSb, whose gaps reach 2.2 eV, it fell short of all 14 measured coefficients, typically by a third."}, "notes": ["BoltzTraP2 interpolated the bands from 577 k-points that symmetry leaves distinct, and misses further points near the edges by about 3 meV.", "Each mass is that of one parabolic band with as many electrons and the same conductivity or Seebeck coefficient.", "The values without an axis are for grains of all orientations side by side. In so low a symmetry the axes are the conductivity's principal ones, which are found anew at each doping and temperature.", "While one sign of carrier conducts, the coefficient depends on how the relaxation time changes with energy, and not on its length. The second set of values has scattering in proportion to the density of states, which in doped crystals missed measurements by more, nearly always falling short, and sometimes had the wrong sign.", "Doping only moves the Fermi level in the static crystal's bands, which is crude at 10²¹ per cm³. Phonon drag and polarons are left out, and whether the crystal can be so doped or so heated isn't calculated.", "The remaining notes are on the crystal's structure and ground state.", "In a wide-gap oxide of Ti, V, Nb, Ta, Mo or W, the gap in r²SCAN is typically 0 to 15% below the measured edge of absorption, by our tests.", "With spin–orbit coupling a gap in r²SCAN is usually too narrow, so it needn't be nearer the real one than the gap without."], "caution": "Some of these results are doubtful; see the notes after them.", "values": {"net_doping_per_cm3": [1e+18, 1e+19, 1e+20, 1e+21], "seebeck_coefficient_microvolt_per_K": {"300 K": [-398, -218, -42, -45], "600 K": [-487, -290, -103, -73], "900 K": [-545, -348, -169, -94]}, "seebeck_coefficient_with_scattering_by_density_of_states_microvolt_per_K": {"300 K": [-349, -181, -7, 31], "600 K": [-448, -254, -41, 79], "900 K": [-484, -286, -86, 74]}, "seebeck_coefficient_by_axis_microvolt_per_K": {"best conducting": {"300 K": [-412, -232, -41, -60], "600 K": [-492, -294, -91, -95], "900 K": [-532, -334, -143, -120]}, "second": {"300 K": [-380, -202, -53, -12], "600 K": [-492, -299, -135, -22], "900 K": [-578, -383, -215, -41]}, "third": {"300 K": [-390, -205, -28, -61], "600 K": [-468, -271, -94, -98], "900 K": [-536, -340, -173, -122]}}, "conductivity_over_relaxation_time_1e18_per_ohm_m_s": {"300 K": [0.076, 0.77, 11, 39], "600 K": [0.088, 0.91, 9.5, 36], "900 K": [0.081, 0.8, 7.2, 33]}, "conductivity_over_relaxation_time_by_axis_1e18_per_ohm_m_s": {"best conducting": {"300 K": [0.11, 1.2, 20, 56], "600 K": [0.15, 1.5, 16, 51], "900 K": [0.13, 1.3, 11, 44]}, "second": {"300 K": [0.059, 0.56, 8.1, 36], "600 K": [0.064, 0.65, 7.4, 35], "900 K": [0.064, 0.64, 6.3, 32]}, "third": {"300 K": [0.054, 0.55, 5.8, 25], "600 K": [0.056, 0.56, 5.0, 23], "900 K": [0.047, 0.47, 4.0, 21]}}, "fermi_level_above_the_conduction_band_bottom_eV": {"300 K": [-0.05, 0.02, 0.2, 0.44], "600 K": [-0.16, -0.03, 0.17, 0.41], "900 K": [-0.29, -0.11, 0.11, 0.38]}, "conductivity_mass_in_electron_masses": {"300 K": [0.37, 0.37, 0.25, 0.73], "600 K": [0.32, 0.31, 0.3, 0.78], "900 K": [0.35, 0.35, 0.39, 0.87]}, "seebeck_mass_in_electron_masses": {"300 K": [0.48, 0.52, 0.3, 1.5], "600 K": [0.48, 0.47, 0.4, 1.2], "900 K": [0.5, 0.5, 0.52, 1.1]}, "highest_power_factor_over_relaxation_time_1e10_W_per_m_K2_s": {"300 K": 8.0, "600 K": 19, "900 K": 29}, "doping_at_that_power_factor_per_cm3": {"300 K": 1e+21, "600 K": 1e+21, "900 K": 1e+21}, "seebeck_coefficient_at_that_power_factor_microvolt_per_K": {"300 K": -45, "600 K": -73, "900 K": -94}, "with_a_coefficient_of_at_least_100_microvolt_per_K": {"highest_power_factor_over_relaxation_time_1e10_W_per_m_K2_s": {"300 K": 5.5, "600 K": 12, "900 K": 28}, "doping_at_that_power_factor_per_cm3": {"300 K": 4e+19, "600 K": 5e+19, "900 K": 8e+20}, "seebeck_coefficient_at_that_power_factor_microvolt_per_K": {"300 K": -131, "600 K": -160, "900 K": -101}}, "gap_of_these_bands_eV": 3.51}, "structure": {"cell": {"a": 5.765, "b": 17.286, "c": 4.225, "beta": 90.87}, "sites": [["Pb", "2a", 0, 0, 0], ["Pb", "4b", -0.0113, 0.3424, -0.0102], ["Zr", "4b", 0.0229, 0.166, 0.4331], ["Ti", "2a", 0.5265, 0, 0.453], ["O", "2a", 0.5393, 0, 0.8726], ["O", "4b", 0.0571, 0.1599, 0.9064], ["O", "4b", 0.2774, 0.4212, 0.3702], ["O", "4b", 0.3041, 0.2434, 0.3782], ["O", "4b", 0.299, 0.0799, 0.3712]], "relaxed_in": "r²SCAN", "starting_structure": "a calculated one from the Materials Project"}, "ground_state": {"method": "r²SCAN", "program": "dft", "energy_above_hull_meV_per_atom": 27, "magnetic_order": "none"}, "notes_on_the_results": {"notes": ["The bands are r²SCAN's, corrected by a fit to HSE06's own levels at 52 k-points. Near the edges the fit misses a point that is left out of it by about 19 meV, on average.", "The bands have a gap of 3.51 eV, against a gap of 2.92 eV in r²SCAN with spin–orbit coupling.", "Within 0.3 eV of their bottom, the conduction bands have minima at the zone-boundary point k = (0, 0, 0.5) (one valley). Here k is in the reciprocal axes of the conventional cell. Near the conduction band's bottom the fit misses one of HSE06's own levels by 42 meV, so a valley there may be only the fit's, and the electrons' masses and coefficients may be well off. Valleys with a barrier of under 15 meV between them count as one.", "The highest power factor is sought among the dopings of 10¹⁷ to 10²¹ per cm³ that give the coefficient the carriers' own sign, and leave the Fermi level within 0.5 eV of the gap. At 300, 600 and 900 K it is still rising at one of those limits. At 300, 600 and 900 K its coefficient is under 100 μV/K in size, so the carriers' own conduction of heat would leave a poor thermoelectric."]}, "run_times": {"this_property": ["r²SCAN+SOC single point with band energies, 11 runs (15 atoms, 48 k-points): from 13 s (bands at 20 k-points) to 2.2 min (bands at 82 k-points) on 16 vCPUs, summing to 11 min.", "Gaussian-process model of a hybrid's correction to the bands, 4 runs: 4 to 13 s each on 4 vCPUs, summing to 26 s.", "HSE06+SOC single point with band energies, 3 runs (15 atoms, 18 k-points, light settings): from 2.4 min (bands at 18 k-points) to 3.6 min (bands at 12 k-points) on 16 vCPUs (Intel Xeon), summing to 8.6 min.", "BoltzTraP2, band interpolation and Boltzmann transport (15 atoms, 20 bands, 577 irreducible k-points): 46 s on 4 vCPUs (AMD EPYC).", "BoltzTraP2, band interpolation and search for valleys (15 atoms, 20 bands, 577 irreducible k-points): 31 s on 4 vCPUs (AMD EPYC).", "Together these used 5.3 vCPU-hours."]}}